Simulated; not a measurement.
{"formula": "Co2SiO4", "space_group": "Fd-3m", "property": "dielectric response", "method": {"name": "r²SCAN+U (U = 2.3 eV on Co) finite displacements for the vibrations and the Born charges, by forces and Berry phases, and HSE06 perturbation theory for the electronic permittivity, at 0 K, in its magnetic order and averaged over that order's domains", "program": "dft", "known_error": "In our tests of this method on magnetic insulators in which HSE06 gave a value, most of them with a U, the electronic permittivity was typically 5% from the measured one (12 crystals, whose mean errors reached 10%), and the static one typically 7% (15, many measured at room temperature, whose mean errors reached 21%)."}, "notes": ["Perturbation theory here doesn't take r²SCAN with spin, so the electronic permittivity is HSE06's, on the same structure.", "The indices and the reflectance, at normal incidence, hold well below the gap and above the vibrations, and the polarisability is by Clausius and Mossotti's relation.", "Tensors have x along a and y in the plane of a and b, and a Born tensor is that of the atom at its site's listed position, with a row for each direction of the field.", "The listed frequencies are harmonic, at Γ and transverse, with each degenerate set given once. Stability away from Γ wasn't calculated.", "The remaining notes are on the crystal's structure and ground state.", "In our tests on oxides, the gap in r²SCAN with a U missed measured ones by 0.5 eV on average, and was about as often too wide as too narrow.", "r²SCAN+U can choose the wrong magnetic order, or give one to a crystal that really has none."], "caution": "The crystal's structure or ground state is in some doubt; see the notes after the results.", "values": {"static_permittivity": 8.94, "electronic_permittivity": 3.79, "ionic_permittivity": 5.15, "refractive_index": 1.95, "principal_refractive_indices": [1.947, 1.947, 1.947], "birefringence": 0.0, "reflectance_below_the_gap": 0.103, "electronic_polarisability_Å3_per_formula_unit": 7.79, "static_permittivity_tensor": [[8.94, 0, 0], [0, 8.94, 0], [0, 0, 8.94]], "electronic_permittivity_tensor": [[3.79, 0, 0], [0, 3.79, 0], [0, 0, 3.79]], "born_charges_e": [{"site": "Co", "mean": 2.23, "tensor": [[2.23, -0.11, -0.11], [-0.11, 2.23, -0.11], [-0.11, -0.11, 2.23]]}, {"site": "Si", "mean": 3.64}, {"site": "O", "mean": -2.02, "tensor": [[-2.02, -0.37, -0.37], [-0.37, -2.02, -0.37], [-0.37, -0.37, -2.02]]}], "infrared_active_frequencies_cm-1": [217, 325, 496, 805], "permittivity_that_each_adds": [0.01, 3.53, 0.41, 1.21], "other_optical_frequencies_cm-1": [149, 214, 293, 293, 308, 345, 393, 505, 570, 794, 801, 834], "highest_polar_longitudinal_frequency_cm-1": 947}, "measured": ["Measured: highest zone-centre phonon 838 cm⁻¹ (Raman).", "Measured on Co2SiO4 (beta (modified spinel), Imma): refractive index 1.93 (at 589 nm, middle principal value).", "Measured on Co2SiO4 (beta (modified spinel), Imma): refractive index 1.91 (at 589 nm, least principal value)."], "structure": {"origin_choice": 2, "cell": {"a": 8.152}, "sites": [["Co", "16c", 0, 0, 0], ["Si", "8b", 0.375, 0.375, 0.375], ["O", "32e", 0.2578, 0.2578, 0.2578]], "relaxed_in": "r²SCAN+U (U = 2.3 eV on Co)", "starting_structure": "a calculated one from the Materials Project"}, "ground_state": {"method": "r²SCAN+U", "program": "dft", "energy_above_hull_meV_per_atom": 25, "magnetic_order": "ferromagnetic", "kind_of_order_is_decided_in_this_method": false}, "notes_on_the_results": {"notes": ["Of the 5.15 that the ions add to the mean permittivity, 3.53 comes from the vibration at 325 cm⁻¹ (kinetic energy 47% O and 45% Co) and 1.21 from that at 805 cm⁻¹ (56% O and 44% Si). The polar vibrations' mean frequency, weighted by what each adds and taken over inverse squares, is 373 cm⁻¹.", "The lowest optical vibration's kinetic energy is 94% Co, and the highest one's 100% O.", "The structure's symmetry forbids piezoelectricity.", "For comparison, the crystal was relaxed again and calculated wholly in PBEsol, with a U of 3.32 eV on Co. Its volume there is 0.7% smaller. Its gap on the k-mesh is then 2.01 eV. That gives a mean electronic permittivity of 4.51 and a static one of 9.96, with the lowest vibration at 147 cm⁻¹. That relaxation, and any run in PBEsol with phonons or Berry phases, count in this record's times, but not in its values.", "The remaining notes are on the crystal's structure and ground state.", "The crystal lies 25 meV per atom above another structure of this formula, one from the Materials Project in space group Pnma.", "The magnetic order is undecided, since the lowest states are too close to rank with confidence.", "The gap depends on the order: in r²SCAN+U and on the same k-points, another state, with opposed spins and no net moment, has a gap that is 0.07 eV wider."]}, "run_times": {"this_property": ["r²SCAN+U finite-difference Γ-point phonons with their ground state (14 atoms, 5×5×5 k-mesh, spin-polarised): 4.3 min on 16 vCPUs (AMD EPYC).", "r²SCAN+U single point with Berry-phase polarisation, 9 runs (14 atoms, 5×5×5 k-mesh, spin-polarised): 27 to 47 s each on 4 vCPUs (AMD EPYC), summing to 6.2 min.", "r²SCAN+U single point with Berry-phase polarisation, 17 runs (14 atoms, 5×5×5 k-mesh, spin-polarised): 12 to 36 s each on 16 vCPUs (AMD EPYC), summing to 5.7 min.", "HSE06 single point (14 atoms, 3×3×3 k-mesh, spin-polarised): 3.6 min on 16 vCPUs (AMD EPYC).", "HSE06 DFPT permittivity and Born charges with their ground state (14 atoms, 3×3×3 k-mesh, further k-points of its own for the field's response, spin-polarised): 3.8 min on 16 vCPUs (AMD EPYC).", "PBEsol+U single point, 4 runs (14 atoms, spin-polarised): from 9 s (48 k-points, light settings) to 17 s (4×4×4 k-mesh) on 4 vCPUs (AMD EPYC), summing to 49 s.", "PBEsol+U search for the lowest filling of the orbitals, 2 runs (14 atoms, 16 k-points, spin-polarised, light settings): 7 to 87 s each on 4 vCPUs (AMD EPYC).", "PBEsol+U relaxation, 2 runs (14 atoms, spin-polarised): 16 s (4×4×4 k-mesh, 6 steps) and 16 s (300 k-points, 2 steps) on 16 vCPUs (AMD EPYC).", "PBEsol+U single point with band energies, 2 runs (14 atoms, 300 k-points, spin-polarised): 12 s (bands at 21 k-points) and 18 s (bands at 135 k-points) on 16 vCPUs (AMD EPYC).", "PBEsol+U DFPT Γ-point phonons, permittivity and Born charges with their ground state (14 atoms, 5×5×5 k-mesh, 6×6×6 k-mesh for the field's response in a reduced basis, spin-polarised): 8.6 min on 16 vCPUs (Intel Xeon).", "Together these used 7.8 vCPU-hours."]}}